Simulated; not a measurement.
{"formula": "PrAu3Al7", "space_group": "R-3c", "property": "electron–phonon coupling and superconductivity", "method": {"name": "Harmonic phonons and their coupling to the electrons by linear response in r²SCAN, without spin–orbit coupling, and then the isotropic Eliashberg equations, with an assumed μ* of 0.13, the conventional value (arXiv:cond-mat/9604124), which we take at the phonons' root mean square energy", "program": "our DFT code", "known_error": "In our tests on 39 superconductors it gave 0.3 to 5.5 times the measured transition temperature, and typically 1.3 times, on 20 its λ was typically 1.5 times the value inferred from experiment, and a few metals that hardly superconduct, or don't, got transitions of up to 12 K, but no crystal in those tests has 4f moments."}, "notes": ["The mesh of phonons stands for a supercell 12 Å wide. The electrons' smearing of 0.4 eV, with which the phonons were calculated, can hide a weak charge-density wave. For the sums over the Fermi surface, the phonons and their coupling were interpolated onto a much denser mesh.", "With an eighth of the points on the mesh for the Fermi surface, λ comes out within 1%. The full mesh's density of states is within 3% of the converged one. The phonons' own mesh wasn't refined. At q = (0, 0, 1.5) and q = (0.5, 0, 0.5) in the reciprocal axes of the cell that is given, where a distortion would double the primitive cell, the phonons are merely interpolated, so an instability there could be missed.", "The 4f moments of Pr, which would break the pairs and could remove any transition, are left out. Spin–orbit coupling is left out, which may matter with Au.", "A transition temperature of zero means that none was found down to 0.1 K.", "The remaining notes are on the crystal's structure and ground state.", "Pr is calculated as trivalent, with its 4f electrons held in the core, so their moment and levels are left out. Its PAW file is pslibrary's, regenerated with an added f projector that was set by agreement with VASP.", "The ground state's values with spin–orbit coupling are our DFT code's without it, plus the changes that VASP finds in r²SCAN, since our DFT code can't add it with our PAW files that hold 4f electrons in the core."], "structure": {"cell": {"a": 8.126, "c": 21.129}, "sites": [["Pr", "6b", 0, 0, 0], ["Au", "18e", 0.3218, 0, 0.25], ["Al", "6a", 0, 0, 0.25], ["Al", "36f", 0.0098, 0.2038, 0.1371]], "relaxed_in": "r²SCAN", "starting_structure": "a measured one from the Crystallography Open Database"}, "values": {"electron_phonon_coupling_lambda": 0.19, "lambda_by_the_element_that_moves": {"Pr": 0.02, "Au": 0.06, "Al": 0.11}, "three_lowest_branches_share_of_lambda_percent": 10, "most_strongly_coupled_share_of_the_zone_that_gives_half_of_lambda_percent": 46, "superconducting_temperature_without_4f_moments_K": 0.0, "superconducting_temperature_at_other_mu_star_without_4f_moments_K": {"0.10": 0, "0.16": 0}, "superconducting_temperature_anisotropic_without_4f_moments_K": 0.0, "sommerfeld_coefficient_with_phonon_enhancement_mJ_per_K2_per_mol_of_formula_units": 5.5, "states_of_both_spins_at_fermi_level_per_eV_per_atom": 0.18, "plasma_energy_eV": 3.6, "root_mean_square_fermi_speed_1e6_m_per_s": 0.72, "coupling_weighted_logarithmic_mean_phonon_energy_meV": 19, "coupling_weighted_root_mean_square_phonon_energy_meV": 25, "lambda_times_mean_square_phonon_energy_meV2": 120, "phonon_energy_below_which_half_of_lambda_lies_meV": 19, "highest_phonon_energy_meV": 43}, "ground_state": {"method": "r²SCAN", "program": "our DFT code", "energy_above_hull_meV_per_atom": 19, "magnetic_order_without_4f_moments": "none"}, "run_times": {"this_property": ["Our DFT code, r²SCAN single point (22 atoms, 3×3×3 k-mesh): 13 s on 4 vCPUs (Intel Xeon).", "Our DFT code, r²SCAN single point (22 atoms, 6×6×6 k-mesh): 11 s on 16 vCPUs (Intel Xeon).", "Our DFT code, r²SCAN relaxation (22 atoms, 100 k-points, 2 steps): 10 s on 16 vCPUs (Intel Xeon).", "Our DFT code, r²SCAN DFPT electron–phonon coupling with its ground state, Boltzmann resistivity and Eliashberg equations (22 atoms, 108 k-points, 4-point q-mesh, 2,048-point fine k- and q-mesh): 2.2 h on 60 vCPUs (Intel Xeon).", "Together these used 130 vCPU-hours."]}}